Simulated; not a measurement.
{"material": "amorphous SiO₂/largely crystalline HfO₂ with an oxide layer of 75% Ge and 25% Ce", "family": "dipole layers between amorphous silica and largely crystalline hafnia", "design": {"dopant": "Ge", "codopant": "Ce", "share": 25}, "added_cations_1e14_per_cm2": {"Ce": 1.81, "Ge": 5.44}, "method": "Learned potentials made this structure. NEP89 quenched the two films, and PET-MAD relaxed them, and then, with every mass set to 25 u, melted the middle of the stack at 5000 K, held it at 3200 K for 4.5 ps, cooled it to 1400 K in 9 ps and then to 100 K, and relaxed it. r²SCAN at 500 eV (PAW, Γ point, dipole correction) then relaxed it for up to 12 steps, towards 0.12 eV/Å. Atoms tagged 0 stayed where the potentials put them, and those tagged 2 moved as one body. The undoped stacks' and crystalline oxides' values were calculated beforehand in the DFT code, with the same PAW files. A threshold shift is the vacuum step of a blank, which is the same stack with a layer of HfO₂, less this stack's.", "check_against_measurements": "This method missed its check: for six elements, differences between mean shifts were 0.32 V off, where 0.25 was allowed and predicting no change gives 0.44. That supports a large change's direction, and not its size. The other quantities are unchecked. No measured shift was compared for Ce. No measured shift was compared for Ge.", "limits": "There is no silicon channel, gate metal or fixed charge, and the layer was put at the interface by hand. The potentials have no explicit long-range electrostatics. PET-MAD's energies favour large dipoles more than r²SCAN's do, so it probably exaggerates differences between layers. The slab's free faces can set its gap. The melt's height is fixed by an assumed volume for each oxide, which the added thickness mostly repeats.", "note": "This is one small glass. Its step scatters from glass to glass by 0.6 to 1.2 V, depending on the layer, so only the mean of many is a prediction. A state's shares are as the DFT code divides it among the atoms, and another division would give other shares.", "zero_of_the_shifts": "The blank only adds HfO₂ to HfO₂, which should shift nothing, yet its vacuum step lies 0.26 ± 0.05 V from that of the stack with no layer, for an unknown cause. So the zero of these shifts is unsure by about that much, and those from the blank were mostly more negative than the measured ones.", "threshold_shift_of_all_cells_V": {"mean": -0.281, "standard_error": 0.07, "cells": 121, "mean_from_the_stack_with_no_layer": -0.006}, "r2SCAN": {"vacuum_step_hafnia_less_silica_eV": -1.799, "slab_gap_eV": 2.094, "highest_filled_state_shares": {"O": 0.94, "Si": 0.01, "Hf": 0.01, "Ce": 0.03, "Ge": 0.01}, "lowest_empty_state_shares": {"O": 0.03, "Si": 0.0, "Hf": 0.0, "Ce": 0.97, "Ge": 0.0}, "threshold_shift_V": -0.063, "largest_force_left_eV_per_angstrom": 0.064, "dopants": {"Ce": {"effective_coordination_number": 4.32, "oxygen_bond_angstrom": 2.184, "share_of_its_oxygens_on_Si": 0.4, "share_of_its_oxygens_on_Hf": 0.7}, "Ge": {"effective_coordination_number": 3.95, "oxygen_bond_angstrom": 1.767, "share_of_its_oxygens_on_Si": 0.05, "share_of_its_oxygens_on_Hf": 0.86}}, "Si_O_Si_bridges": 44, "oxygens_on_one_Si": 8, "O_O_bonds": 0}, "structure_from_the_learned_potentials": {"cell_angstrom": [10.5, 10.5, 29.0], "elements": "O O O O Si O Si O O O O O Si O O Si Si Si O Si Si O O O Si O Si O O Si O O O Si O O O O O Si Si O O Si O O O O O Si Si O O O O O O Si Si O Si O O O Si Si O O Si O O Si O Hf Hf O O O O O O O O O O O O Hf O O Hf Hf O O O Hf Hf O O Hf O Hf Hf O Hf Hf Hf Hf O O Hf O Hf O O O O O O O O O O Hf O O O O Hf Hf Hf Hf O O O O Hf O Hf O O Hf O O O Ce Ge O O Ge Ge O O O O O Ge Ge Ge O Ce O O O O O O O", "tags": "010011110010000101000110111100010010000011101100100010111111000110101101212112222211122112221222111211121121112222121111211121222112122222212111111111111111111111111111", "positions_angstrom": [[7.958, 3.794, 7.536], [6.374, 8.662, 9.836], [5.118, 6.359, 5.235], [9.864, 5.05, 5.985], [2.989, 9.485, 9.525], [0.653, 3.178, 9.638], [3.037, 4.494, 10.612], [6.417, 10.445, 12.165], [9.252, 0.925, 7.687], [0.346, 1.408, 5.554], [4.448, 4.619, 11.3], [6.62, 9.999, 7.549], [1.799, 3.466, 8.498], [5.679, 4.941, 7.324], [5.818, 0.955, 5.376], [10.105, 9.542, 13.454], [1.825, 1.175, 6.231], [5.938, 9.122, 12.96], [1.164, 7.209, 6.442], [4.845, 2.131, 5.927], [5.746, 4.946, 5.692], [6.363, 3.642, 9.668], [7.972, 2.034, 12.417], [1.703, 10.051, 6.237], [0.629, 3.2, 11.265], [3.548, 7.746, 16.901], [6.933, 7.431, 10.701], [6.206, 6.106, 10.189], [5.318, 7.782, 7.565], [0.31, 5.913, 7.016], [3.46, 8.271, 5.89], [2.08, 3.801, 11.71], [8.858, 8.914, 8.716], [5.643, 9.071, 8.498], [6.514, 8.872, 14.455], [2.117, 8.838, 8.316], [7.311, 4.863, 5.227], [4.976, 3.59, 5.175], [1.847, 2.175, 7.519], [2.095, 8.552, 6.717], [9.553, 7.564, 9.301], [0.875, 9.634, 12.296], [8.037, 0.568, 10.154], [9.296, 1.217, 6.057], [9.894, 8.098, 14.203], [3.211, 3.624, 9.244], [4.357, 10.012, 8.816], [9.771, 6.56, 8.042], [8.505, 7.126, 10.463], [6.4, 3.652, 8.008], [5.002, 7.804, 5.965], [8.697, 2.614, 5.481], [0.47, 7.705, 10.048], [8.28, 0.032, 5.508], [8.888, 10.02, 12.518], [1.456, 6.752, 12.255], [2.403, 5.86, 10.052], [9.076, 0.009, 9.029], [7.849, 0.575, 11.793], [3.016, 8.276, 10.611], [6.719, 10.214, 5.912], [3.318, 1.574, 5.654], [5.481, 2.404, 7.437], [10.488, 0.02, 9.807], [0.924, 0.254, 11.067], [8.514, 4.124, 6.039], [2.403, 0.235, 10.387], [6.064, 8.851, 5.287], [5.989, 4.68, 10.875], [6.501, 7.774, 12.205], [1.253, 4.799, 7.749], [1.817, 7.181, 10.765], [6.31, 2.475, 22.001], [5.95, 9.476, 19.369], [7.774, 2.473, 23.394], [2.154, 8.235, 14.54], [10.316, 5.35, 19.213], [1.056, 5.976, 22.004], [1.057, 9.48, 22.001], [1.059, 2.479, 22.011], [9.032, 9.489, 21.803], [3.821, 7.729, 23.76], [5.176, 0.939, 20.161], [6.93, 2.692, 17.544], [6.795, 4.219, 15.089], [6.627, 4.221, 23.823], [3.784, 9.49, 21.805], [9.186, 6.709, 16.037], [4.371, 3.487, 13.693], [3.819, 4.227, 23.771], [5.197, 7.724, 22.294], [7.779, 5.972, 23.393], [8.891, 4.866, 16.961], [1.382, 7.728, 23.813], [9.035, 2.476, 21.812], [5.191, 0.726, 22.293], [1.017, 6.628, 14.119], [2.487, 7.635, 19.85], [4.362, 9.798, 15.69], [10.441, 0.729, 22.296], [3.79, 9.784, 18.697], [3.149, 5.734, 16.502], [0.956, 7.07, 18.556], [6.632, 7.724, 23.819], [3.967, 6.141, 19.585], [2.078, 9.844, 19.944], [7.779, 9.477, 23.39], [0.413, 1.422, 16.067], [0.159, 0.277, 20.184], [7.242, 5.319, 19.042], [2.529, 5.976, 23.39], [6.306, 9.475, 22.004], [2.528, 2.477, 23.398], [9.067, 4.228, 23.767], [4.33, 9.317, 12.995], [1.375, 0.726, 23.822], [2.192, 5.039, 14.719], [6.14, 8.976, 17.543], [0.984, 9.156, 18.406], [4.47, 3.986, 19.997], [9.066, 0.725, 23.768], [7.202, 6.671, 16.248], [2.418, 5.564, 18.383], [6.702, 4.706, 17.215], [6.624, 0.726, 23.819], [9.365, 7.577, 17.938], [3.817, 0.729, 23.767], [1.378, 4.23, 23.825], [10.444, 7.728, 22.291], [9.425, 9.57, 19.188], [5.61, 7.965, 15.926], [10.443, 4.225, 22.299], [5.164, 7.702, 20.151], [9.034, 5.978, 21.807], [9.071, 7.73, 23.76], [3.786, 5.973, 21.807], [2.528, 9.48, 23.388], [3.784, 2.481, 21.812], [5.191, 4.222, 22.298], [3.758, 3.811, 16.361], [6.308, 5.972, 22.008], [8.523, 6.564, 19.735], [4.946, 5.746, 17.731], [2.039, 2.029, 14.682], [0.738, 3.124, 17.202], [2.733, 10.113, 14.097], [10.038, 4.014, 18.055], [9.757, 5.584, 14.462], [6.596, 4.689, 12.446], [8.182, 1.704, 18.241], [3.02, 3.426, 14.813], [7.682, 0.326, 19.24], [9.969, 4.04, 11.943], [0.613, 1.653, 11.796], [9.522, 2.456, 15.078], [2.512, 1.391, 19.654], [5.547, 4.759, 13.994], [3.272, 9.517, 17.049], [3.954, 2.262, 19.998], [9.163, 2.902, 19.078], [8.708, 3.629, 13.654], [2.003, 0.052, 16.458], [0.886, 6.622, 16.477], [7.705, 8.37, 19.773], [9.448, 0.64, 17.453], [10.271, 7.795, 20.224], [0.181, 0.048, 14.555], [4.812, 6.163, 14.858]]}, "structure_after_r2SCAN": {"cell_angstrom": [10.5, 10.5, 29.0], "elements": "O O O O Si O Si O O O O O Si O O Si Si Si O Si Si O O O Si O Si O O Si O O O Si O O O O O Si Si O O Si O O O O O Si Si O O O O O O Si Si O Si O O O Si Si O O Si O O Si O Hf Hf O O O O O O O O O O O O Hf O O Hf Hf O O O Hf Hf O O Hf O Hf Hf O Hf Hf Hf Hf O O Hf O Hf O O O O O O O O O O Hf O O O O Hf Hf Hf Hf O O O O Hf O Hf O O Hf O O O Ce Ge O O Ge Ge O O O O O Ge Ge Ge O Ce O O O O O O O", "tags": "010011110010000101000110111100010010000011101100100010111111000110101101212112222211122112221222111211121121112222121111211121222112122222212111111111111111111111111111", "positions_angstrom": [[7.958, 3.794, 7.536], [6.39, 8.664, 9.83], [5.118, 6.359, 5.235], [9.864, 5.05, 5.985], [3.0, 9.481, 9.514], [0.682, 3.17, 9.649], [3.11, 4.489, 10.572], [6.512, 10.454, 12.161], [9.252, 0.925, 7.687], [0.346, 1.408, 5.554], [4.514, 4.684, 11.258], [6.62, 9.999, 7.549], [1.799, 3.466, 8.498], [5.679, 4.941, 7.324], [5.818, 0.955, 5.376], [10.224, 9.606, 13.462], [1.825, 1.175, 6.231], [6.06, 9.104, 12.924], [1.164, 7.209, 6.442], [4.845, 2.131, 5.927], [5.746, 4.946, 5.692], [6.39, 3.62, 9.661], [8.063, 2.08, 12.417], [1.703, 10.051, 6.237], [0.722, 3.19, 11.27], [3.73, 7.862, 16.877], [6.987, 7.429, 10.661], [6.291, 6.102, 10.111], [5.318, 7.782, 7.565], [0.31, 5.913, 7.016], [3.46, 8.271, 5.89], [2.197, 3.754, 11.681], [8.858, 8.914, 8.716], [5.643, 9.071, 8.498], [6.684, 8.884, 14.397], [2.117, 8.838, 8.316], [7.311, 4.863, 5.227], [4.976, 3.59, 5.175], [1.847, 2.175, 7.519], [2.095, 8.552, 6.717], [9.584, 7.572, 9.291], [0.946, 9.629, 12.272], [8.105, 0.584, 10.172], [9.296, 1.217, 6.057], [10.025, 8.178, 14.248], [3.238, 3.612, 9.208], [4.357, 10.012, 8.816], [9.771, 6.56, 8.042], [8.565, 7.138, 10.472], [6.4, 3.652, 8.008], [5.002, 7.804, 5.965], [8.697, 2.614, 5.481], [0.512, 7.7, 10.017], [8.28, 0.032, 5.508], [8.984, 10.077, 12.556], [1.531, 6.752, 12.208], [2.442, 5.84, 10.011], [9.105, 0.008, 9.027], [7.938, 0.615, 11.811], [3.058, 8.263, 10.581], [6.719, 10.214, 5.912], [3.318, 1.574, 5.654], [5.481, 2.404, 7.437], [10.534, 0.002, 9.786], [0.962, 0.251, 11.047], [8.514, 4.124, 6.039], [2.443, 0.235, 10.387], [6.064, 8.851, 5.287], [6.055, 4.698, 10.836], [6.592, 7.745, 12.178], [1.253, 4.799, 7.749], [1.863, 7.165, 10.712], [6.641, 2.685, 21.86], [6.251, 9.665, 19.242], [8.106, 2.683, 23.253], [2.275, 8.286, 14.485], [10.596, 5.502, 19.106], [1.388, 6.186, 21.863], [1.388, 9.69, 21.86], [1.391, 2.689, 21.87], [9.364, 9.699, 21.662], [4.152, 7.939, 23.619], [5.494, 1.149, 20.021], [7.183, 2.83, 17.465], [6.969, 4.348, 15.035], [6.958, 4.431, 23.682], [4.115, 9.7, 21.664], [9.387, 6.879, 15.953], [4.58, 3.532, 13.666], [4.15, 4.437, 23.63], [5.528, 7.934, 22.154], [8.11, 6.182, 23.252], [9.121, 5.004, 16.888], [1.713, 7.938, 23.672], [9.366, 2.686, 21.671], [5.522, 0.936, 22.152], [1.182, 6.642, 14.078], [2.783, 7.822, 19.744], [4.566, 9.845, 15.562], [10.772, 0.938, 22.155], [4.082, 9.973, 18.558], [3.346, 5.821, 16.418], [1.256, 7.229, 18.452], [6.963, 7.933, 23.678], [4.27, 6.352, 19.449], [2.394, 10.034, 19.815], [8.111, 9.687, 23.249], [0.636, 1.552, 15.981], [0.478, 0.471, 20.054], [7.476, 5.503, 18.979], [2.86, 6.186, 23.249], [6.638, 9.685, 21.864], [2.859, 2.687, 23.257], [9.398, 4.437, 23.626], [4.451, 9.244, 12.931], [1.706, 0.936, 23.681], [2.405, 5.102, 14.62], [6.429, 9.111, 17.436], [1.28, 9.319, 18.297], [4.802, 4.18, 19.845], [9.397, 0.935, 23.627], [7.428, 6.776, 16.173], [2.697, 5.704, 18.335], [6.969, 4.85, 17.159], [6.955, 0.936, 23.678], [9.646, 7.732, 17.831], [4.148, 0.938, 23.626], [1.71, 4.44, 23.684], [10.775, 7.938, 22.15], [9.725, 9.741, 19.104], [5.795, 8.032, 15.906], [10.774, 4.435, 22.158], [5.473, 7.904, 20.02], [9.365, 6.188, 21.666], [9.402, 7.94, 23.619], [4.118, 6.183, 21.666], [2.859, 9.69, 23.247], [4.115, 2.69, 21.672], [5.522, 4.432, 22.157], [3.921, 3.888, 16.32], [6.639, 6.181, 21.867], [8.809, 6.731, 19.611], [5.202, 5.928, 17.571], [2.212, 2.118, 14.569], [0.995, 3.29, 17.062], [2.881, 10.146, 13.991], [10.306, 4.171, 17.941], [9.927, 5.651, 14.42], [6.707, 4.733, 12.38], [8.451, 1.857, 18.146], [3.214, 3.489, 14.761], [7.972, 0.492, 19.166], [10.098, 4.071, 11.948], [0.666, 1.644, 11.792], [9.686, 2.525, 15.059], [2.828, 1.589, 19.541], [5.708, 4.852, 13.936], [3.494, 9.65, 16.94], [4.274, 2.465, 19.854], [9.439, 3.052, 18.967], [8.821, 3.704, 13.639], [2.244, 0.191, 16.341], [1.141, 6.675, 16.4], [8.007, 8.538, 19.673], [9.711, 0.773, 17.379], [10.573, 7.969, 20.097], [0.36, 0.119, 14.521], [4.968, 6.253, 14.777]]}, "run_times": ["melt and quench of 2 cells with the learned potential PET-MAD, 64 runs (168 atoms): 2,099 to 6,248 s each on 4 vCPUs (AMD EPYC, Intel Xeon).", "r²SCAN relaxation, 127 runs (168 atoms): 336 to 10,335 s each on 16 vCPUs (AMD EPYC, Intel Xeon).", "HSE06 single point, 4 runs (168 atoms): 605 to 1,280 s each on 16 vCPUs (AMD EPYC, Intel Xeon)."]}